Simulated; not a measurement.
{"formula": "Cu2HfTe2Se", "space_group": "C2/m", "property": "point defect", "of": {"defect": "Se on Te's site", "site": ["Te", "4i", 0.419, 0, 0.6294]}, "method": {"name": "HSE06 supercell at one k-point, with the atoms held where r²SCAN left them after a search in PBEsol, and corrected for its size", "program": "VASP 6.6.1, with our DFT code for the band gap and the permittivities, and pydefect 0.10.1 for the correction"}, "notes": ["An electron that might trap itself beside it wasn't sought. Only the nearest neighbours are listed, so longer bonds may be left out.", "The remaining notes are on the crystal's structure and ground state.", "r²SCAN puts Cu's and Ag's filled d levels too high, so such a compound's gap is typically 0.6 to 1.1 eV too narrow, and can close."], "structure": {"cell": {"a": 19.885, "b": 4.021, "c": 7.238, "beta": 98.39}, "sites": [["Cu", "4i", 0.0451, 0, 0.1569], ["Cu", "4i", 0.287, 0, 0.5761], ["Hf", "4i", 0.3579, 0, 0.9488], ["Te", "4i", 0.2498, 0, 0.2166], ["Te", "4i", 0.419, 0, 0.6294], ["Se", "4i", 0.083, 0, 0.854]], "relaxed_in": "r²SCAN", "starting_structure": "a calculated one from the Open Quantum Materials Database"}, "values": {"host_band_gap_eV": 0.89, "stable_charges": [0], "transition_levels": []}, "ground_state": {"method": "r²SCAN", "program": "our DFT code", "energy_above_hull_meV_per_atom": 14, "magnetic_order": "none"}, "notes_on_the_results": {"notes": ["Charges from +2 to −2 were calculated, in a supercell of 48 atoms whose images lie 10.8 Å apart. There, at one mean-value k-point, away from Γ, VASP relaxed 16 defect structures with PBEsol, and then, with r²SCAN, the best at each charge that the defect held. A relaxation stops, often at its first step in the second functional, once it is predicted to gain under 4 meV more in the first or 8 meV in the second, and that gain is counted. One that runs out of steps may have up to 50 meV left. The size correction (after Kumagai and Oba) uses a static permittivity of 11 to 20 by axis. Of two sites it is on the one that is lowest at a charge of 0, by 0.32 eV in PBEsol. Its other charges were started only there, and on another site its levels may differ.", "VASP then ran HSE06 on one of the defect's structures and on the perfect cell, with the atoms held. Those are the states that were stable in r²SCAN or might become so, and the hybrid hasn't tested any other charge. The valence-band top is the perfect cell's highest level, moved by r²SCAN's step from its k-point to the true top, and the gap of 0.9 eV is HSE06's by our DFT code. These values leave out spin–orbit coupling, which narrows the ground state's gap by 0.09 eV.", "The defect is neutral at every Fermi level, with no level found in the gap. No positive state was found to be stable in the gap. No negative state was found to be stable in the gap.", "Counting from the valence-band top, the study from r²SCAN's energies, in the same gap, has no level in the gap.", "At a charge of 0, it has 3 Cu at 2.43 to 2.48 Å and 1 Hf at 2.53 Å, where Te had 3 Cu at 2.58 Å and 1 Hf at 2.76 Å."], "on_the_method": {"known_error": "This sort of defect wasn't checked systematically, but donors' levels deeper than 0.1 eV were 0.3 eV from measured ones on average, and anion vacancies' 0.5 eV."}}, "run_times": {"this_property": ["Our DFT code, r²SCAN single point (12 atoms, 36 k-points): 14 s on 4 vCPUs (AMD EPYC).", "Our DFT code, HSE06 single point with band energies (12 atoms, 64 k-points, bands at 4 k-points): 6.8 min on 16 vCPUs (AMD EPYC).", "Our DFT code, HSE06 single point (12 atoms, 64 k-points): 3.2 min on 16 vCPUs (AMD EPYC).", "Our DFT code, r²SCAN single point with band energies (12 atoms, 80 k-points, bands at 4 k-points): 19 s on 4 vCPUs (AMD EPYC).", "Our DFT code, r²SCAN DFPT Γ-point phonons, permittivity and Born charges with their ground state (12 atoms, 135 k-points, 375-point k-mesh for the density and further k-points of its own for the field's response): 5.8 min on 16 vCPUs (AMD EPYC).", "pydefect, finite-size charge corrections, 12 runs: 2 to 4 s each on 4 vCPUs (Intel Xeon), summing to 29 s.", "Its runs, timed or not, include those on the perfect crystal, and the semilocal search for the defect's structures."]}}